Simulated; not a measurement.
{"formula": "TiVO4", "space_group": "Cmmm", "property": "altermagnetism and spin splitting", "method": {"name": "r²SCAN+U (U = 1.4 eV on Ti and 1 eV on V)", "program": "dft", "known_error": "Its classing of a given order agreed with a second analysis for all 137 antiferromagnets in our tests, so it is as sure as the calculated order and structure."}, "notes": ["The remaining notes are on the crystal's structure and ground state.", "r²SCAN+U can choose the wrong magnetic order, or give one to a crystal that really has none.", "A U can give moments to a compound with one d electron that really has none, as it does the metal SrVO₃, and VO₂, whose ions really pair."], "values": {"is_altermagnet": false, "largest_spin_moment_within_a_sphere_μB": 0.83}, "structure": {"cell": {"a": 6.364, "b": 6.409, "c": 2.981}, "sites": [["Ti", "2a", 0, 0, 0], ["V", "2c", 0.5, 0, 0.5], ["O", "4h", 0.2007, 0, 0.5], ["O", "4i", 0, 0.3048, 0]], "relaxed_in": "r²SCAN+U (U = 1.4 eV on Ti and 1 eV on V)", "starting_structure": "a calculated one from the Alexandria database"}, "ground_state": {"method": "r²SCAN+U", "program": "dft", "energy_above_hull_meV_per_atom": 25, "magnetic_order": "antiferromagnetic"}, "notes_on_the_results": {"notes": ["In the calculated order, spins are parallel out to 2.98 Å, and opposed in half of the V–V pairs at 4.52 Å and in half at 5.41 Å. The real crystal's pattern can be another.", "It isn't an altermagnet, since a translation takes one spin's atoms to the other's, which makes the two spins' bands the same at every k-point. None of the orders that were searched is one.", "The remaining notes are on the crystal's structure and ground state.", "Another structure of this formula, one from Alexandria in space group C2/m, lies 20 meV per atom below the crystal."]}}